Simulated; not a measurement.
{"formula": "SrSnBi2", "space_group": "P4/mmm", "property": "plasma frequency and Fermi velocity", "method": {"name": "r²SCAN+rVV10", "program": "The DFT code and BoltzTraP2 26.3.1", "known_error": "In our tests on 28 metals, its plasma frequencies missed the measured ones by 13% in the median and were mostly too high, most of all in the magnets Fe and FeSn, at 1.7 and 2.6 times the measured."}, "notes": ["BoltzTraP2 interpolated the bands from 1000 irreducible k-points. The sums over the Fermi surface are at 300 K, without spin–orbit coupling. The plasma frequency is Drude's, unscreened. All electrons are taken to have one mean free path λ, which isn't calculated. Correlations that make electrons heavier are left out."], "values": {"plasma_frequency_eV": 6.8, "rms_fermi_velocity_1e5_m_per_s": 10.1, "resistivity_times_mean_free_path_1e-16_ohm_m2": 11.5, "lowest_plasma_frequency_eV": 5.86, "highest_plasma_frequency_eV": 7.22, "resistivity_times_mean_free_path_along_best_axis_1e-16_ohm_m2": 10.7, "resistivity_times_mean_free_path_along_worst_axis_1e-16_ohm_m2": 13.6}, "structure": {"cell": {"a": 5.094, "c": 4.713}, "sites": [["Sr", "1a", 0, 0, 0], ["Sn", "1c", 0.5, 0.5, 0], ["Bi", "2e", 0, 0.5, 0.5]], "relaxed_in": "r²SCAN+rVV10", "starting_structure": "a calculated one from the Alexandria database"}, "ground_state": {"method": "r²SCAN+rVV10", "program": "dft", "energy_above_hull_meV_per_atom": 80, "magnetic_order": "none"}, "notes_on_the_results": {"notes": ["The plasma frequency is 7.22 eV in the ab plane and 5.86 along c, with a root mean square of 6.80. On their own k-mesh, these sums have 0.53 states per eV and atom at the Fermi level.", "The resistivity times λ is 10.7 × 10⁻¹⁶ Ω m² in the ab plane and 13.6 along c, with a harmonic mean of 11.5."]}, "run_times": {"this_property": ["r²SCAN+rVV10 single point with band energies, 2 runs (4 atoms, 360 k-points): 18 s (bands at 70 k-points) and 19 s (bands at 165 k-points) on 4 vCPUs (Intel Xeon).", "r²SCAN+rVV10 single point with band energies, 5 runs (4 atoms, 360 k-points): from 6 s (bands at 1,000 k-points) to 21 s (bands at 320 k-points) on 16 vCPUs, summing to 49 s.", "BoltzTraP2, band interpolation and Boltzmann transport, 4 runs (4 atoms, 4 bands): from 10 s (70 irreducible k-points) to 21 s (1,000 irreducible k-points) on 4 vCPUs (Intel Xeon), summing to 54 s.", "Together these used 19 vCPU-minutes."]}}